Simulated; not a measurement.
{"formula": "C9H10ClNO2", "space_group": "P-1", "property": "band gap", "method": {"name": "HSE06, without phonons or spin–orbit coupling, but for the values that name the coupling", "program": "dft", "known_error": ""}, "notes": ["Coordinates of k are in the reciprocal axes of the conventional cell."], "values": {"band_gap_eV": 2.95, "gap_type": "indirect", "valence_top_at": "Γ", "conduction_bottom_at": "zone-boundary point k = (0, 0.5, 0)", "least_direct_gap_eV": 2.98, "least_direct_gap_at": "Γ", "band_gap_with_spin_orbit_eV": 2.95}, "structure": {"cell": {"a": 7.085, "b": 8.17, "c": 8.444, "alpha": 78.08, "beta": 85.39, "gamma": 66.03}, "sites": [["C", "2i", 0.1402, 0.1866, 0.2067], ["C", "2i", 0.1624, 0.0079, 0.2124], ["C", "2i", 0.2215, 0.8838, 0.3552], ["C", "2i", 0.2299, 0.1205, 0.4835], ["C", "2i", 0.2576, 0.9361, 0.4949], ["C", "2i", 0.264, 0.1825, 0.6187], ["C", "2i", 0.3196, 0.814, 0.6435], ["C", "2i", 0.3208, 0.0585, 0.7637], ["C", "2i", 0.3488, 0.8763, 0.7749], ["H", "2i", 0.0953, 0.2913, 0.0984], ["H", "2i", 0.1325, 0.9689, 0.1052], ["H", "2i", 0.1635, 0.3685, 0.3238], ["H", "2i", 0.2391, 0.7443, 0.361], ["H", "2i", 0.2875, 0.3777, 0.6971], ["H", "2i", 0.309, 0.4635, 0.9371], ["H", "2i", 0.3428, 0.673, 0.6524], ["H", "2i", 0.3467, 0.105, 0.8678], ["H", "2i", 0.3956, 0.7834, 0.8901], ["H", "2i", 0.523, 0.4009, 0.8508], ["O", "2i", 0.2426, 0.3557, 0.5967], ["O", "2i", 0.3879, 0.3934, 0.8547], ["N", "2i", 0.1729, 0.2368, 0.338], ["Cl", "2i", 0.1758, 0.5969, 0.1319]], "relaxed_in": "r²SCAN+rVV10", "starting_structure": "a measured one from the Crystallography Open Database"}, "ground_state": {"method": "r²SCAN+rVV10", "program": "dft", "energy_above_hull_meV_per_atom": 170, "band_gap_eV": 2.21, "magnetic_order": "none"}, "notes_on_the_results": {"notes": ["Spin–orbit coupling doesn't change the gap in r²SCAN on this structure, and so is taken not to change HSE06's."]}, "run_times": {"this_property": ["HSE06 single point with band energies (46 atoms, 24 k-points, bands at 4 k-points): 17 s on 32 vCPUs (AMD EPYC).", "r²SCAN single point, 2 runs (46 atoms): 7 s (24 k-points) and 16 s (96 k-points) on 16 vCPUs (AMD EPYC).", "r²SCAN single point with band energies, 2 runs (46 atoms, 24 k-points): 7 s (bands at 30 k-points) and 24 s (bands at 116 k-points) on 16 vCPUs (AMD EPYC).", "r²SCAN+SOC single point with band energies (46 atoms, 24 k-points, with a search for the band edges over many further k-points): 24 s on 16 vCPUs (AMD EPYC).", "Together these used 30 vCPU-minutes.", "Of these, the runs added for a study of the band edges with spin–orbit coupling (methods run: r²SCAN, r²SCAN+SOC) used 21 vCPU-minutes.", "A calculation may also rest on runs that weren't added for it."]}}